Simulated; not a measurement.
{"formula": "Sr3Ir4Al4", "space_group": "I-43m", "property": "relaxed structure and formation energy", "method": {"name": "r²SCAN", "program": "our DFT code", "known_error": "On alloys and other crystals with few anions or none in our tests, it missed measured formation enthalpies by 0.05 eV per atom and volumes by 1.5% on average. Its competing phases and elements may have used any of our builds. Put on one zero, their energies agreed within 0.13 meV per atom in nine of ten, but about one magnetic run in fifty ended in another state."}, "notes": ["A learned potential took the relaxation's first steps, and DFT finished it. No distortion of lower symmetry was looked for, except any that an order of spins or orbitals brings, so the crystal may be unstable against one.", "The values with spin–orbit coupling rest on a further run, with no atom moved. All the others leave it out. In our tests on six compounds, our DFT code and VASP differed by 0.01 eV per atom on average in the coupling's effect on the formation energy.", "The hull is built from a list of measured and predicted phases of these elements, in the same method. Most of those were relaxed by a learned potential and then loosely by DFT, which in a few left the potential's cell as it was.", "In our tests the cohesive energies of 22 transition metals missed by 0.4 eV per atom on average, and a compound carries its elements' errors in proportion.", "The states at the Fermi level are averaged over about 0.1 eV.", "The formation energy is relative to fcc Sr (ferromagnetic in r²SCAN, unlike the real metal; the moments lower that metal by about 8 meV per Sr atom), fcc Ir and fcc Al.", "Our list of phases has no other structure of this formula, so none was compared."], "structure": {"cell": {"a": 7.755}, "sites": [["Sr", "6b", 0, 0.5, 0.5], ["Ir", "8c", 0.1314, 0.1314, 0.1314], ["Al", "8c", 0.3131, 0.3131, 0.3131]], "relaxed_in": "r²SCAN", "before_relaxation": {"source": "a guess, made by putting other elements into another crystal's structure, and relaxing or resizing it with learned potentials", "space_group": "I-43m", "cell": {"a": 7.772}, "sites": [["Sr", "6b", 0, 0.5, 0.5], ["Ir", "8c", 0.1292, 0.1292, 0.1292], ["Al", "8c", 0.3115, 0.3115, 0.3115]]}}, "values": {"formation_energy_eV_per_atom": -0.676, "energy_above_hull_meV_per_atom": 79, "cohesive_energy_eV_per_atom": 5.06, "band_gap_eV": 0.0, "states_at_fermi_level_per_eV_per_atom": 0.48, "unenhanced_sommerfeld_coefficient_mJ_per_K2_per_mol_of_atoms": 1.12, "density_g_per_cm3": 8.12, "volume_Å3_per_atom": 21.2, "magnetic_order": "none", "formation_energy_with_spin_orbit_eV_per_atom": -0.664, "band_gap_with_spin_orbit_eV": 0.0, "states_at_fermi_level_with_spin_orbit_per_eV_per_atom": 0.54, "dimensions_of_bonding": 3, "is_polar": false, "nearest_neighbours_Å": {"Ir–Al": 2.44, "Sr–Al": 3.18}, "neighbours": {"Sr": "8 Al (4 at 3.18 and 4 at 3.73 Å), 4 Ir at 3.20 Å and 4 Sr at 3.88 Å", "Ir": "4 Al (1 at 2.44 and 3 at 2.54 Å), 3 Ir at 2.88 Å and 3 Sr at 3.20 Å", "Al": "4 Ir (1 at 2.44 and 3 at 2.54 Å) and 6 Sr (3 at 3.18 and 3 at 3.73 Å)"}, "lowest_mixture_of_other_formulas": [{"formula": "IrAl", "space_group": "Pm-3m", "share_of_atoms": 0.727, "formation_energy_eV_per_atom": -1.037, "structure_is_from": "the Materials Project"}, {"formula": "Sr", "share_of_atoms": 0.273}], "energy_above_that_mixture_meV_per_atom": 79}, "notes_on_the_results": {"notes": ["The relaxed crystal is itself among the listed phases, one built by analogy with a form of Sr₃Ir₄Ga₄.", "No lower state came from starting with parallel spins."]}, "run_times": {"relaxation_and_ground_state": ["The learned potential PET-MAD, first guess at the structure, which DFT may not use (11 atoms): 13 s on 4 vCPUs (AMD EPYC).", "Our DFT code, r²SCAN single point, 5 runs (11 atoms): from 12 s (6×6×6 k-mesh, light settings) to 20 s (8×8×8 k-mesh) on 4 vCPUs (AMD EPYC), summing to 81 s.", "Our DFT code, r²SCAN relaxation (11 atoms, 6×6×6 k-mesh, 5 steps): 19 s on 4 vCPUs (AMD EPYC).", "Our DFT code, r²SCAN single point with band energies (11 atoms, 6×6×6 k-mesh, bands at 50 k-points): 21 s on 4 vCPUs (AMD EPYC).", "Our DFT code, r²SCAN single point with density of states (11 atoms, 5×5×5 k-mesh, 10×10×10 k-mesh for the density of states): 18 s on 4 vCPUs (AMD EPYC).", "Our DFT code, r²SCAN+SOC single point with density of states (11 atoms, 5×5×5 k-mesh, 10×10×10 k-mesh for the density of states): 18 s on 16 vCPUs (AMD EPYC).", "Together these used 15 vCPU-minutes."]}}